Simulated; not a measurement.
{"formula": "HgAsP", "space_group": "R3m", "property": "lattice thermal conductivity", "of": {"temperature_K": 600}, "method": {"name": "the phonons' Boltzmann equation with three-phonon, four-phonon and isotope scattering, and wave-like tunnelling between branches, on forces from r²SCAN+rVV10", "program": "The DFT code, phono3py 4.13 and FourPhonon 1.3, with our own scripts for the force constants", "known_error": "In our tests near 300 K, some in PBEsol, crystals that were too anharmonic for this method or had imaginary modes came out at 0.3 to 4 times the measured value."}, "notes": ["As and P are ordered here on sites with like surroundings, over which a real sample may mix them at random. The conductivity is the ordered model's. Scattering by disorder is left out, so the disordered alloy's may be several times lower, above all where it mixes unlike masses.", "Wavevectors q are in the reciprocal axes of the conventional cell.", "The values leave out spin–orbit coupling.", "The remaining notes are on the crystal's structure and ground state.", "Without spin–orbit coupling, a narrow gap in r²SCAN+rVV10 of a compound of Sb, Te, Hg or Tl can be too wide as well as too narrow."], "caution": "Some of these results are doubtful; see the notes after them.", "structure": {"cell": {"a": 3.413, "c": 22.104}, "sites": [["Hg", "3a", 0, 0, 0], ["As", "3a", 0, 0, 0.1948], ["P", "3a", 0, 0, 0.4689]], "relaxed_in": "r²SCAN+rVV10", "starting_structure": "a calculated one from the Alexandria database"}, "values": {"conductivity_W_per_m_K": null}, "ground_state": {"method": "r²SCAN+rVV10", "program": "dft", "energy_above_hull_meV_per_atom": 63, "magnetic_order": "none"}, "notes_on_the_results": {"notes": ["The conductivity isn't settled, since at 600 K the calculated widths of its phonons are on average 37.0% of their frequencies, counting none as over 100%, and we trust this perturbation theory only up to 8%. Without four-phonon scattering, whose calculated rates are unsure once they are so high, the mean width would be 24.5%. The fitted force constants give no imaginary phonon.", "The solution itself came to 1.60 W/(m K), as a mean over directions. That and the figures below may be far off, and count as no values. In our tests, crystals that were too anharmonic mostly came out at 0.4 to 0.9 times their measured conductivities, but CuI at 4 times. The force constants were fitted to the forces in 128 randomly displaced supercells, with Born charges found by perturbation theory with r²SCAN.", "By direction, the solution came to 2.35 W/(m K) in the plane of a and b, and 0.09 along c. The lowest isn't settled, since much of it is tunnelling between modes, which this method overestimates across weakly bound layers or chains.", "The heat capacity is 1.64 MJ/(m³ K). In displacements as large as classical thermal motion's, the cubic forces are 24% of the harmonic ones. The strongest bonds set that figure, which says little of a loosely held atom. Over all the modes, most of which carry little heat, the phonons' widths are on average 37.0% of their frequencies, and would be 24.5% without four-phonon scattering. Four-phonon collisions make 35% of the scattering of those that carry the heat.", "Half of the heat is carried by phonons below 113 cm⁻¹, and nine tenths below 327, in a spectrum that reaches 421 and whose widest gap runs from 167 to 312. Half is carried by free paths of over 6.8 nm, in modes that hold 5.2% of the heat capacity. Half is carried by phonons that are faster than 2.6 km/s, and half by those that live longer than 2.5 ps. These medians follow whichever modes still carry the heat, so more scattering can raise them.", "By frequency, 34% of the heat is carried below 100 cm⁻¹, and from there, in steps of 50 cm⁻¹, the shares are 50, 5, 0, 0, 4 and 6%, with 1% above 400. By branch, counted from the lowest at each wavevector, the first 6 carry 0, 0, 0, 6, 38 and 44%, and the other 3 together 11%.", "These are the 8 modes with the largest shares of the heat on this mesh of 5,625 wavevectors, each with its number of equivalent wavevectors, its frequency, speed and lifetime, and their joint share: branch 6 at q = (1/25, 3/25, 1), ×12, 96 cm⁻¹, 4.6 km/s, 2.9 ps, 0.5%; branch 6 at q = (3/25, 1/25, 4/3), ×12, 95 cm⁻¹, 4.5 km/s, 3.0 ps, 0.5%; branch 6 at q = (1/25, 3/25, 4/3), ×12, 96 cm⁻¹, 4.5 km/s, 2.9 ps, 0.5%; branch 6 at q = (3/25, 1/25, 0), ×12, 95 cm⁻¹, 4.6 km/s, 2.8 ps, 0.5%; branch 6 at q = (3/25, 1/25, 1/3), ×12, 95 cm⁻¹, 4.6 km/s, 2.8 ps, 0.5%; branch 6 at q = (2/25, 2/25, 4/3), ×12, 91 cm⁻¹, 4.4 km/s, 2.8 ps, 0.5%; branch 6 at q = (2/25, 2/25, 2/3), ×12, 91 cm⁻¹, 4.4 km/s, 2.7 ps, 0.5%; branch 6 at q = (2/25, 2/25, 1), ×12, 91 cm⁻¹, 4.4 km/s, 2.7 ps, 0.5%. The modes nearest Γ also stand for the longer waves that the mesh misses, so their shares, and those of the lowest frequencies, depend on the mesh. The four-phonon rates are sampled at random, so the lifetime and share of a mode that is scattered mostly that way can be far off.", "It would be 62% higher without four-phonon scattering, the same with one isotope of each element, and 4% lower by relaxation times, which treat every collision as resisting the flow. Tunnelling between modes gives 5% of it, or 0.08 W/(m K), which is left out of the shares of the heat above. In grains of 100 nm, whose walls scatter every phonon, it is 1.51 W/(m K), or 94% as much. That includes 0.08 W/(m K) of tunnelling, which was calculated again with the walls' scattering added to the modes' widths. Of the heat in those grains, tunnelling aside, half is carried below 113 cm⁻¹ and nine tenths below 331, and the lowest three branches carry 1%. Tunnelling isn't calculated again for the mean values without four-phonon scattering and with one isotope of each element, but is held at 0.08 W/(m K).", "By the fitted force constants, the lowest optical mode at Γ is 21 cm⁻¹, moving the atoms mostly perpendicular to c, with 46% of its kinetic energy on As, 35% on Hg and 19% on P; and the lowest mode of the waves that double the cell, at q = (0, 0, 3/2), is 13 cm⁻¹, moving the atoms mostly perpendicular to c, with 86% of its kinetic energy on Hg. Under 40 cm⁻¹ the fit can be off by tens of cm⁻¹, and can hide a weak instability. A mode can be low because its atoms are heavy, so these shares needn't show which atom is held most loosely.", "At 600 K its phonons are strongly damped. Heat then also shifts their frequencies, which is left out, and can change the value by a third or more.", "A separate calculation of its harmonic spectrum, by frozen waves, found no imaginary mode at its own wavevectors.", "The remaining notes are on the crystal's structure and ground state.", "The crystal's relaxation began in space group Cm with 3 atoms in the primitive cell, and ended within 0.03 Å of the higher symmetry of space group R3m."]}, "run_times": {"this_property": ["Drawing of randomly displaced supercells: 1 s on 4 vCPUs (AMD EPYC).", "r²SCAN+rVV10 single point, 89 runs: from 7 s (18 atoms, 12 k-points) to 73 s (30 atoms, 2×2×2 k-mesh) on 4 vCPUs, summing to 30 min.", "r²SCAN+rVV10 single point, 2 runs (30 atoms): 3 s (24 k-points) and 3 s (3×3×3 k-mesh) on one H100 GPU.", "r²SCAN+rVV10 single point, 41 runs: from 6 s (24 atoms, 18 k-points) to 26 s (30 atoms, 10 k-points) on 16 vCPUs, summing to 9.1 min.", "r²SCAN DFPT permittivity and Born charges with their ground state (3 atoms, 288 k-points, 15×15×15 k-mesh for the density and further k-points of its own for the field's response): 9.5 min on 4 vCPUs (AMD EPYC 7R43).", "phono3py and FourPhonon, phonon Boltzmann transport with three-phonon scattering and randomly sampled four-phonon processes, after a fit of force constants to given forces (3 atoms, 5,625 three-phonon q-points): 3.9 min on 16 vCPUs (AMD EPYC).", "Together these used 6.1 vCPU-hours and 6 s of an H100."]}}